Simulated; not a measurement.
{"title": "On LaCl₃(10-10), one La atom takes 3 C₂H₅ in exchange for the surface's halide", "sort": "ligand exchange", "process": "A model of a step in thermal atomic layer etching. Materials and reagents are varied systematically, so this pair needn't be a known or workable etch.", "surface": "LaCl₃(10-10). The reacting atom is one of the top La atoms, chosen for its low coordination. It starts with 8 Cl as neighbours, of which no Cl is terminal.", "notation": "Each energy is that of its equation's right side less the left, so it's negative where energy is released. What isn't in square brackets is a gas.", "series": [{"series": "On LaCl₃(10-10), one La atom takes 3 of an anionic ligand in exchange for the surface's halide", "what_changes": "the ligand", "here": "C₂H₅"}, {"series": "On LaCl₃(10-10), one La atom takes one C₂H₅ after another", "what_changes": "their number", "here": 3}, {"series": "On chlorides, heavier halides and chlorinated surfaces, a metal atom takes as many C₂H₅ as its valence", "what_changes": "the surface", "here": "LaCl₃(10-10)"}], "method": {"slab": "The slab was cut from the crystal, at r²SCAN+rVV10's lattice, as a stoichiometric and nonpolar one whose ending the learned potential PET-MAD chose. Both its sides were relaxed in r²SCAN+rVV10 before its lowest atoms were held. For this record DFT relaxed all but the 24 held atoms of the slab's 96 (La₂₄Cl₇₂), in a periodic cell of 14.92 by 15.09 Å at 60° (1.96 nm²) that is 32.5 Å high.", "dft": "Plane-wave PAW DFT in our DFT code, with a cutoff of 570 eV (around which the plane waves fade out), the Γ point alone, Gaussian smearing of 0.02 eV and a dipole correction. Each gas is one molecule in a box, at the same cutoff. Structures were converged on r²SCAN+rVV10's own forces, to 0.03 eV/Å unless a doubt says otherwise, by our optimiser, in which a learned potential only chooses the next point. Each energy is then a single point with a search for lower electronic states, magnetic ones included. The values in HSE06-D3(BJ), rev-vdW-DF2, RPBE and ωB97M-V are such single points on r²SCAN+rVV10's structures, and not those methods' own minima or saddles. RPBE has no dispersion term, so can put a state that dispersion binds, as it does a large adsorbed molecule, far too high.", "search": "Each changed surface was searched with the potential PET-MAD-S 1.6, learned from r²SCAN without spin, with D3(BJ) added, in 432 to 576 relaxations from random starts, short hot dynamics, ligands placed anew and hops of anions. Only forms in which every ligand is whole and bonded to the reacting atom, and no other metal atom has moved by over 1.6 Å, were counted. Those counts include a deeper search, from new starts and with more moves of anions, for the surface with 2 C₂H₅ on its La atom and 2 Cl fewer, the surface with 3 C₂H₅ on its La atom and 3 Cl fewer and the surface without its La atom and 3 Cl. The vacancy was also searched without the limit on moves, which gained 0.1 eV at most. Molecules' shapes and spins were searched with the learned potential OrbMol-v2. DFT relaxed the lowest one or few of each, and its own lowest is given. A lower form may exist.", "crystal": "The bulk crystal is LaCl₃ in the space group P6_3/m, relaxed in r²SCAN+rVV10, with a 4×4×5 mesh of k-points."}, "known_errors": ["This sort missed our check against the temperatures at which chlorosilanes and TiCl₄ begin to etch fluoride powders, which tests only an order. Over 17 cases, the energy of an atom's whole removal from one flat face in r²SCAN+rVV10 put 28 of 38 like pairs (74%) in the measured order, where the mark was 75% and chance gives 50%. Those cases rest on seven slabs, and no other ligand or sort of surface was tested.", "A search with twice the effort and another seed led DFT to a form of one of the changed surfaces over 0.1 eV lower in 11 of 46 repeated cases (by up to 1.33 eV). Those repeats were made without any deeper search. On halides, slabs with 1.5 to 2.1 times the atoms changed 12 cases' energies by 0.076 eV on average (2.1% of their mean size), and by at most 0.22. VASP, on the same structures and where it found the same total moments, changed 26 cases' energies by 0.035 eV on average (1.3% of their mean size), and by at most 0.18. A finer k-mesh changed 24 cases' energies by 0.007 eV on average (0.2% of their mean size), and by at most 0.08.", "With two or more ligands on the atom, one search alone can miss a far lower form. ", "Molecules and crystals passed our check of the changes between like cases, against measured or tabulated enthalpies, which include the vibrations that these energies lack. r²SCAN+rVV10's mean errors, with their shares of the enthalpies' mean size, were 0.17 eV (5%) for 19 sublimations of halides, 0.10 eV (9%) for 13 gaseous dimers and adducts, 0.31 eV (33%) for 9 gas reactions that each exchange two to four F for Cl (half of it from InF₃ alone) and 0.33 eV (35%) for 4 reactions that form gaseous acetylacetonates. In the first two groups its values mostly lie above the enthalpies. On r²SCAN+rVV10's structures the four shares were 4, 8, 50 and 52% in HSE06-D3(BJ); 11, 10, 39 and 46% in rev-vdW-DF2; 43, 42, 41 and 53% in RPBE; 4, 5, 35 and 24% in ωB97M-V.", "Energies are electronic ones, extrapolated to no smearing, with no zero-point, thermal or entropy terms and no spin–orbit coupling. They hold for this slab and coverage, and the slab's size wasn't varied for this case.", "These are differences between minima. No barrier was calculated, nor any decomposition of the ligands, and each gas is the one written molecule, though some would condense or form larger ones."], "values": [{"quantity": "energy to take up the last ligand from its acid", "definition": "[the surface with 2 C₂H₅ on its La atom and 2 Cl fewer] + C₂H₆ → [the surface with 3 C₂H₅ on its La atom and 3 Cl fewer] + HCl", "eV": {"r²SCAN+rVV10": 3.34, "HSE06-D3(BJ)": 3.3, "rev-vdW-DF2": 3.22, "RPBE": 3.29, "ωB97M-V": 3.42}, "agreement": "The 4 methods with dispersion agree on the sign, and span 0.20 eV, or 6% of r²SCAN+rVV10's value. RPBE, without dispersion, has the same sign as r²SCAN+rVV10."}, {"quantity": "energy for the atom to leave with its ligands", "definition": "[the surface with 3 C₂H₅ on its La atom and 3 Cl fewer] → [the surface without its La atom and 3 Cl] + La(C₂H₅)₃", "eV": {"r²SCAN+rVV10": 3.97, "HSE06-D3(BJ)": 4.08, "rev-vdW-DF2": 3.6, "RPBE": 1.03, "ωB97M-V": 4.42}, "agreement": "The 4 methods with dispersion agree on the sign, and span 0.82 eV, or 21% of r²SCAN+rVV10's value. RPBE, without dispersion, has the same sign as r²SCAN+rVV10."}, {"quantity": "energy for the atom to leave as its plain halide", "definition": "[the starting surface] → [the surface without its La atom and 3 Cl] + LaCl₃", "eV": {"r²SCAN+rVV10": 4.93, "HSE06-D3(BJ)": 5.1, "rev-vdW-DF2": 4.51, "RPBE": 2.21, "ωB97M-V": 5.44}, "agreement": "The 4 methods with dispersion agree on the sign, and span 0.93 eV, or 19% of r²SCAN+rVV10's value. RPBE, without dispersion, has the same sign as r²SCAN+rVV10."}, {"quantity": "energy of the whole removal from this site", "definition": "[the starting surface] + 3 C₂H₆ → [the surface without its La atom and 3 Cl] + La(C₂H₅)₃ + 3 HCl", "eV": {"r²SCAN+rVV10": 13.12, "HSE06-D3(BJ)": 13.19, "rev-vdW-DF2": 12.43, "RPBE": 10.35, "ωB97M-V": 13.66}, "agreement": "The 4 methods with dispersion agree on the sign, and span 1.23 eV, or 9% of r²SCAN+rVV10's value. RPBE, without dispersion, has the same sign as r²SCAN+rVV10."}, {"quantity": "energy of the whole removal from the bulk crystal", "definition": "[one La atom's share of the bulk crystal] + 3 C₂H₆ → La(C₂H₅)₃ + 3 HCl", "eV": {"r²SCAN+rVV10": 11.68, "HSE06-D3(BJ)": 11.74, "rev-vdW-DF2": 11.11, "RPBE": 9.64, "ωB97M-V": 12.02}, "agreement": "The 4 methods with dispersion agree on the sign, and span 0.91 eV, or 8% of r²SCAN+rVV10's value. RPBE, without dispersion, has the same sign as r²SCAN+rVV10."}], "notes": ["In the search for the surface with 2 C₂H₅ on its La atom and 2 Cl fewer, the learned potential met a form 2.05 eV below its own lowest, in which a ligand broke up or bonded to another atom than a metal's, and which DFT didn't calculate. That potential is unreliable where electrons pass to such a metal: it put a hydride on ZrF₄ 2.2 eV lower with its H moved to an F, which in r²SCAN+rVV10 is 2.7 eV higher.", "With 2 C₂H₅, a form with a ligand on a neighbouring atom may lie lower.", "In the search for the surface with 3 C₂H₅ on its La atom and 3 Cl fewer, the learned potential met a form 2.40 eV below its own lowest, in which a ligand broke up or bonded to another atom than a metal's, and which DFT didn't calculate. That potential is unreliable where electrons pass to such a metal: it put a hydride on ZrF₄ 2.2 eV lower with its H moved to an F, which in r²SCAN+rVV10 is 2.7 eV higher.", "With 3 C₂H₅, a form with a ligand on a neighbouring atom may lie lower.", "With 3 C₂H₅, a ligand is mainly bonded to a neighbouring La atom."], "states": {"about": "All of these are r²SCAN+rVV10's, unless a key names another method. An atom's number is its place in the cell, and a bonded neighbour is any atom within about 1.3 times the sum of the covalent radii. A slab's gap and edges are those of the whole thin slab at its k-points, surface states and underside included, so they aren't the material's own. Where a molecule has no bound empty level, its LUMO is a state of its box. The dipole is the whole cell's, and is positive where its positive end is on top. Numbers differ from state to state. Positions are those of the reacting atom, its ligands and their bonded neighbours, or of the atoms around a vacancy, with the vacuum along +z.", "each": [{"state": "the starting surface", "formula": "La₂₄Cl₇₂", "bonded_neighbours_Å": {"La22": "8 Cl at 2.87 to 3.00"}, "bonds_that_tie_it_to_the_surface_Å": {"La22": [2.87, 2.87, 2.89, 2.93, 2.95, 2.95, 3.0, 3.0]}, "bader_charges_e": {"La22": 2.14}, "gap_eV": {"r²SCAN+rVV10": 4.34, "HSE06-D3(BJ)": 5.71}, "band_edges_from_the_vacuum_eV": {"r²SCAN+rVV10": {"highest_filled": -8.01, "lowest_empty": -3.68}, "HSE06-D3(BJ)": {"highest_filled": -8.57, "lowest_empty": -2.87}}, "dipole_e_Å": -0.01, "positions_Å": "La22 11.19 1.09 16.20; Cl56 10.42 -1.09 14.37; Cl57 13.23 -1.09 16.48; Cl65 12.98 1.09 13.88; Cl75 10.42 3.28 14.37; Cl76 13.23 3.28 16.48; Cl77 8.31 1.09 15.90; Cl85 10.32 -1.09 17.85; Cl89 10.31 3.28 17.85"}, {"state": "the surface with 2 C₂H₅ on its La atom and 2 Cl fewer", "formula": "La₂₄C₄H₁₀Cl₇₀", "other_starts_relaxed_by_dft_lie_higher_by_eV": [0.04, 0.28, 0.28], "bonded_neighbours_Å": {"La22": "H97 2.49, H104 2.63, C95 2.72, C102 3.00, Cl77 2.90, Cl65 2.90, Cl56 2.91, Cl75 2.94, Cl76 2.97, Cl57 2.99"}, "bonds_that_tie_it_to_the_surface_Å": {"La22": [2.9, 2.9, 2.91, 2.94, 2.97, 2.99]}, "ligands'_bonds_to_metal_atoms_Å": ["C₂H₅: C95–La14 2.82, C95–La22 2.72, C96–La14 2.82, H97–La22 2.49", "C₂H₅: C102–La20 2.61, C102–La22 3.00, C103–La20 2.98, H106–La20 2.50"], "rise_from_its_starting_place_Å": -0.11, "bader_charges_e": {"La22": 2.08, "C95": -0.41, "C102": -0.43, "sum over the ligands": -1.12}, "gap_eV": {"r²SCAN+rVV10": 2.85, "HSE06-D3(BJ)": 4.17}, "dipole_e_Å": 0.59}, {"state": "the surface with 3 C₂H₅ on its La atom and 3 Cl fewer", "formula": "La₂₄C₆H₁₅Cl₆₉", "other_starts_relaxed_by_dft_lie_higher_by_eV": [0.25, 0.3, 0.31, 0.36], "bonded_neighbours_Å": {"La22": "C94 2.48, C108 3.00, C95 3.01, H100 2.59, H111 2.62, Cl76 2.88, Cl56 2.96, Cl74 2.99, Cl75 3.00, Cl64 3.04"}, "bonds_that_tie_it_to_the_surface_Å": {"La22": [2.88, 2.96, 2.99, 3.0, 3.04]}, "ligands'_bonds_to_metal_atoms_Å": ["C₂H₅: C94–La22 2.48, C95–La22 3.01", "C₂H₅: C101–La20 2.47, C101–La22 3.36, C102–La20 2.91, H105–La20 2.48", "C₂H₅: C108–La14 2.59, C108–La22 3.00, C109–La14 2.97, H112–La14 2.50"], "rise_from_its_starting_place_Å": 0.11, "bader_charges_e": {"La22": 2.01, "C94": -0.37, "C101": -0.42, "C108": -0.41, "sum over the ligands": -1.66}, "gap_eV": {"r²SCAN+rVV10": 2.12, "HSE06-D3(BJ)": 3.4}, "band_edges_from_the_vacuum_eV": {"r²SCAN+rVV10": {"highest_filled": -5.47, "lowest_empty": -3.34}, "HSE06-D3(BJ)": {"highest_filled": -5.96, "lowest_empty": -2.56}}, "dipole_e_Å": 0.35, "positions_Å": "La14 11.22 -3.23 16.16; La20 11.18 5.45 16.30; La22 11.10 1.06 16.32; Cl56 10.38 -1.07 14.39; Cl64 13.06 0.92 14.00; Cl74 10.38 3.27 14.45; Cl75 13.20 3.19 16.52; Cl76 8.24 1.12 16.00; C94 10.66 0.32 18.65; C95 9.94 -0.95 18.24; H96 11.59 0.12 19.18; H97 10.04 0.94 19.29; H98 10.40 -1.87 18.61; H99 8.89 -0.97 18.54; H100 9.86 -1.07 17.12; C101 10.40 3.86 18.02; C102 11.41 4.42 19.01; H103 10.22 2.81 18.24; H104 9.42 4.35 18.16; H105 12.05 5.25 18.61; H106 12.14 3.67 19.31; H107 10.98 4.87 19.91; C108 12.82 -1.33 16.91; C109 13.13 -2.15 18.16; H110 13.49 -1.68 16.10; H111 13.18 -0.31 17.11; H112 12.67 -3.16 18.20; H113 14.19 -2.37 18.30; H114 12.77 -1.64 19.06"}, {"state": "C₂H₆", "formula": "C₂H₆", "bonded_neighbours_Å": {"H1": "C2 1.09"}, "bader_charges_e": {"H1": -0.02, "C2": 0.06}}, {"state": "HCl", "formula": "HCl", "bonded_neighbours_Å": {"H1": "Cl2 1.28"}, "bader_charges_e": {"H1": 0.29, "Cl2": -0.29}}, {"state": "the surface without its La atom and 3 Cl", "formula": "La₂₃Cl₆₉", "other_starts_relaxed_by_dft_lie_higher_by_eV": [0.01, 0.19, 0.56], "bonded_neighbours_Å": {"Cl55": "La13 2.77, La14 2.88", "Cl73": "La21 2.77, La20 2.88", "Cl63": "La17 2.80, La16 2.80", "Cl85": "La20 2.76, La16 2.98", "Cl81": "La14 2.76, La17 2.98", "La14": "Cl81 2.76, Cl54 2.85, Cl55 2.88, Cl59 2.89, Cl82 2.90, Cl56 2.90, Cl76 2.94", "La20": "Cl85 2.76, Cl61 2.85, Cl73 2.88, Cl84 2.89, Cl68 2.89, Cl70 2.90, Cl69 2.93", "La16": "9 Cl at 2.80 to 3.09"}, "gap_eV": {"r²SCAN+rVV10": 4.16, "HSE06-D3(BJ)": 5.48}, "dipole_e_Å": 0.16, "positions_Å": "La14 18.58 9.74 15.98; La16 22.20 16.32 14.21; La20 18.58 18.67 15.98; Cl55 17.50 12.23 15.02; Cl63 20.38 14.20 14.05; Cl73 17.50 16.18 15.02; Cl81 20.50 11.62 16.61; Cl85 20.50 16.79 16.61"}, {"state": "La(C₂H₅)₃", "formula": "LaC₆H₁₅", "other_starts_relaxed_by_dft_lie_higher_by_eV": [0.07], "bonded_neighbours_Å": {"La1": "H20 2.44, H13 2.44, H6 2.45, C2 2.47, C16 2.47, C9 2.47, C17 2.90, C3 2.90, C10 2.90"}, "bader_charges_e": {"La1": 1.77, "C2": -0.38, "C9": -0.38, "C16": -0.38}, "homo_lumo_gap_eV": {"r²SCAN+rVV10": 3.44, "HSE06-D3(BJ)": 3.98}, "positions_Å": "La1 10.07 9.02 8.94; C2 8.18 7.47 8.52; C3 7.29 8.32 9.39; H4 7.81 7.38 7.50; H5 8.34 6.47 8.93; H6 7.83 9.16 9.93; H7 6.52 8.85 8.83; H8 6.80 7.80 10.21; C9 10.61 10.76 7.27; C10 9.89 11.79 8.11; H11 10.17 10.64 6.28; H12 11.68 10.98 7.15; H13 9.45 11.38 9.07; H14 9.02 12.23 7.62; H15 10.52 12.60 8.46; C16 11.82 8.32 10.54; C17 11.20 9.19 11.60; H18 11.83 7.26 10.81; H19 12.84 8.63 10.29; H20 10.26 9.75 11.26; H21 11.84 10.00 11.95; H22 10.84 8.65 12.47"}, {"state": "LaCl₃", "formula": "LaCl₃", "bonded_neighbours_Å": {"La1": "Cl3 2.58, Cl4 2.58, Cl2 2.58"}, "bader_charges_e": {"La1": 2.07, "Cl4": -0.69}}]}, "run_times": ["r²SCAN+rVV10 relaxation in our DFT code, with the learned potential PET-MAD choosing the steps, 18 runs (92 to 114 atoms): 38 to 788 s each on 16 vCPUs (AMD EPYC, Intel Xeon).", "r²SCAN+rVV10 single point in our DFT code, with a search for lower electronic states, 18 runs (92 to 114 atoms): 76 to 304 s each on 16 vCPUs (AMD EPYC, Intel Xeon).", "search for low forms with the learned potential PET-MAD and D3(BJ), 9 runs (92 to 114 atoms): 737 to 2,561 s each on 16 vCPUs (AMD EPYC, Intel Xeon).", "search for low forms with the learned potential PET-MAD and D3(BJ) (96 atoms): 1,406 s on 32 vCPUs (AMD EPYC).", "rev-vdW-DF2 single point in our DFT code, with a search for lower electronic states, 5 runs (92 to 114 atoms): 58 to 247 s each on 16 vCPUs (AMD EPYC, AMD EPYC 9755, Intel Xeon).", "RPBE single point in our DFT code, with a search for lower electronic states, 5 runs (92 to 114 atoms): 40 to 153 s each on 16 vCPUs (AMD EPYC, Intel Xeon).", "HSE06-D3(BJ) single point in our DFT code, with a search for lower electronic states, 3 runs (92 to 96 atoms): 18 to 22 s each on one H200.", "ωB97M-V single point in our DFT code, with a search for lower electronic states, 3 runs (96 to 114 atoms): 46 to 76 s each on one H100.", "HSE06-D3(BJ) single point in our DFT code, with a search for lower electronic states, 2 runs (108 to 114 atoms): 25 to 26 s each on one H100.", "search for a molecule's low forms with the learned potential OrbMol-v2, 4 runs (2 to 22 atoms): 9 to 138 s each on 8 vCPUs (AMD EPYC, Intel Xeon).", "r²SCAN+rVV10 relaxation of a molecule in our DFT code, with the learned potential OrbMol-v2 choosing the steps, 5 runs (2 to 22 atoms): 13 to 177 s each on 16 vCPUs (AMD EPYC, Intel Xeon).", "r²SCAN+rVV10 single point of a molecule in our DFT code, with a search for lower electronic states, 3 runs (2 to 8 atoms): 37 to 38 s each on 8 vCPUs (AMD EPYC).", "rev-vdW-DF2 single point of a molecule in our DFT code, with a search for lower electronic states, 3 runs (2 to 8 atoms): 21 to 26 s each on 8 vCPUs (AMD EPYC).", "RPBE single point of a molecule in our DFT code, with a search for lower electronic states, 3 runs (2 to 8 atoms): 9 to 13 s each on 8 vCPUs (AMD EPYC).", "HSE06-D3(BJ) single point of a molecule in our DFT code, with a search for lower electronic states, 3 runs (2 to 8 atoms): 17 to 31 s each on 8 vCPUs (AMD EPYC).", "ωB97M-V single point of a molecule in our DFT code, with a search for lower electronic states, 3 runs (2 to 8 atoms): 60 to 78 s each on 8 vCPUs (AMD EPYC).", "ωB97M-V single point in our DFT code, with a search for lower electronic states, 2 runs (92 atoms): 45 to 48 s each on one H200.", "r²SCAN+rVV10 single point of a molecule in our DFT code, with a search for lower electronic states, 2 runs (22 atoms): 79 to 80 s each on 16 vCPUs (Intel Xeon).", "rev-vdW-DF2 single point of a molecule in our DFT code, with a search for lower electronic states (22 atoms): 76 s on 16 vCPUs (Intel Xeon).", "RPBE single point of a molecule in our DFT code, with a search for lower electronic states (22 atoms): 22 s on 16 vCPUs (AMD EPYC).", "HSE06-D3(BJ) single point of a molecule in our DFT code, with a search for lower electronic states (22 atoms): 74 s on 16 vCPUs (Intel Xeon).", "ωB97M-V single point of a molecule in our DFT code, with a search for lower electronic states (22 atoms): 316 s on 16 vCPUs (AMD EPYC).", "r²SCAN+rVV10 single point of the bulk crystal in our DFT code, with a search for lower electronic states (8 atoms): 7 s on 16 vCPUs (AMD EPYC).", "rev-vdW-DF2 single point of the bulk crystal in our DFT code, with a search for lower electronic states (8 atoms): 5 s on 16 vCPUs (AMD EPYC).", "RPBE single point of the bulk crystal in our DFT code, with a search for lower electronic states (8 atoms): 5 s on 16 vCPUs (AMD EPYC).", "HSE06-D3(BJ) single point of the bulk crystal in our DFT code, with a search for lower electronic states (8 atoms): 97 s on 16 vCPUs (AMD EPYC).", "ωB97M-V single point of the bulk crystal in our DFT code, with a search for lower electronic states (8 atoms): 18 s on one H200."]}